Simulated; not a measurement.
{"series": "Knocking atoms off bare W(110), then modified (added F: 18 in the cell, or 21.2 per nm²), along the normal", "what_changes": "the kicked atoms", "about": "These values are gathered from the members' own records, and the series may have further members that aren't given here. A pair of members is compared in the methods that have both. The methods disagree on it if two put it in opposite orders, each by more than any stated margin, and it's otherwise too close to tell if one is within that margin. Signs are counted likewise. A percentage is null where the mean size is within the margin. Agreement between methods doesn't show that they're right.", "quantities": [{"quantity": "the least kick that takes it off, in eV", "methods_and_checks": ["Molecular dynamics in r²SCAN in VASP, on few k-points, with each threshold found to within 3%. Where surfaces are compared, each has one site, chosen for its few bonds to the host, and beside a foreign atom if any is. It needn't be the easiest site. A group's atoms all get the same velocity, and the threshold for a recoil of just one of them could be quite different. A sample was searched again in other functionals. Three thresholds in r²SCAN were checked against electron-beam damage. A threshold's largest part is the energy to free an atom, which was checked by 24 elements' cohesive energies, without zero-point or spin–orbit terms. In r²SCAN those are a mean of 0.36 eV (6%) off, and the differences between elements 0.51 eV (25%), of which 94% have the right sign. The three thresholds meet the marks that were set beforehand, but those differences miss theirs, of 20%, so a comparison between elemental solids is rough."], "members": [{"member": "F from atom 64, with 1 bond to W", "r²SCAN": 6.58}, {"member": "WF from atom 46, with 11 bonds to F and W", "note": "The search was stopped unfinished, for want of computing time. A kick of 13.33 eV took the W off, as WF₂. The threshold may be much lower. It probably has to squeeze past another atom. Its own record lists doubts."}, {"member": "WF₅ from atom 33, with 1 bond to F", "note": "WF₆ leaves. Its own record lists doubts.", "r²SCAN": 0.439}]}, {"quantity": "the frozen removal energy, in eV", "methods_and_checks": ["In VASP, on few k-points. The energy to take the kicked atoms far away with every atom frozen, theirs and the slab's, as single points on the r²SCAN structure. The slab and the free atoms are each neutral, and each the lowest that a few starting spins led to. The other methods start from r²SCAN's electronic states, and only rVV10 has long-range dispersion. Nothing relaxes, so it's more than a desorption energy. It can't be measured."], "members": [{"member": "F from atom 64, with 1 bond to W", "r²SCAN": 6.38, "r²SCAN+rVV10": 6.46, "PBEsol": 6.87, "RPBE": 6.17}, {"member": "WF from atom 46, with 11 bonds to F and W", "note": "Its own record lists doubts.", "r²SCAN": 9.31, "r²SCAN+rVV10": 9.87, "PBEsol": 10.46, "RPBE": 7.99}, {"member": "WF₅ from atom 33, with 1 bond to F", "note": "Its own record lists doubts.", "r²SCAN": 3.02, "r²SCAN+rVV10": 3.4, "PBEsol": 3.01, "RPBE": 2.3}], "agreement": {"margin": 0.1, "all methods": {"on_each_member's_sign": {"agree": 3, "disagree": 0}, "on_each_pair's_order": {"agree": 3, "disagree": 0}}, "r²SCAN+rVV10 against r²SCAN": {"on_each_member's_sign": {"agree": 3, "disagree": 0}, "on_each_pair's_order": {"agree": 3, "disagree": 0}, "mean_difference": 0.34, "mean_absolute_difference_as_percent_of_the_mean_size": 5.5, "mean_absolute_difference_in_changes_between_members_as_percent_of_their_mean_size": 7.6}, "PBEsol against r²SCAN": {"on_each_member's_sign": {"agree": 3, "disagree": 0}, "on_each_pair's_order": {"agree": 3, "disagree": 0}, "mean_difference": 0.543, "mean_absolute_difference_as_percent_of_the_mean_size": 8.8, "mean_absolute_difference_in_changes_between_members_as_percent_of_their_mean_size": 18.4}, "RPBE against r²SCAN": {"on_each_member's_sign": {"agree": 3, "disagree": 0}, "on_each_pair's_order": {"agree": 3, "disagree": 0}, "mean_difference": -0.75, "mean_absolute_difference_as_percent_of_the_mean_size": 12.0, "mean_absolute_difference_in_changes_between_members_as_percent_of_their_mean_size": 17.6}}}]}